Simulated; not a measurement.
{"property": "binding energies and charge levels of a defect pair", "host": "silicon", "formula": "Si", "space_group": "Fd-3m", "defect": "Al on a site of Si next to Ga on a site of Si", "symbol": "Al_Si–Ga_Si", "method": "The defects' values and the gaps are calculated by DFT, and not measured. The main ones are the hybrid HSE06's, with r²SCAN's beside them where those were obtained. The program is the DFT code, a plane-wave PAW code, at 420 eV, with one mean-value k-point in each supercell. In every functional the cell is held at r²SCAN's lattice, and the host's sites and the distances between them are r²SCAN's. At each charge r²SCAN relaxed many starts in the small cell (sites, bonds made or broken, spins and random moves), and the best of those in the main cell. HSE06 then relaxed the best few at the charges that might be stable, with further starts where a carrier might settle on one atom. In the main cell the lowest states' energies add r²SCAN's change from that k-point to a 2×2×2 mesh. Charged cells have Kumagai and Oba's correction (Phys. Rev. B 89, 195205), by our own code, with the static permittivity. Band edges are the perfect crystal's in the same functional, a hybrid's from a coarse mesh plus r²SCAN's change to a fine one, and they aren't shifted to the measured gap. As a check of the size, r²SCAN's lowest structures were relaxed again in the large cell. There is no spin–orbit coupling, dispersion term or vibrational energy. Each run's spin is collinear and fixed. Open shells with no net spin were tried only on dangling bonds in a covalent crystal, or where some moments had turned over by themselves. Holes on separate anions were mostly tried only with parallel spins, so their net spin is undecided.", "known_error": "Against 60 measured levels of pairs, most of them in Si and none a deep one in an oxide, this method's HSE06 missed by 0.09 eV on average and by at most 0.42, so close levels or spins may be in the wrong order, and 14 of the 60 came out metastable or at or beyond a band's edge. Against 18 measured binding energies HSE06 missed by 0.21 eV on average and by at most 0.74, nearly always binding too strongly. Other functionals' values weren't checked against measurements. Levels in wide-gap oxides and nitrides are probably less sure, since they move with the share of exact exchange. The large cell moved about 95% of r²SCAN's levels and bindings by 0.09 eV or less, though it tends to move a layered host's further. Searching 61 defects again, with three times the random moves, found a lower state in HSE06 for 5 of them, by 0.2 to 0.5 eV, and at 7 of 183 stable charges.", "definitions": "The two parts are nearest neighbours of their kinds of site, and an interstitial lies beside its partner or on an atom beside it. A binding energy is the separate parts' energy less the pair's, so it's positive where they attract. At a fixed charge the parts share it in the cheapest way that their counted states allow, which may leave a hole (h⁺) or an electron (e⁻) to the crystal. At a given Fermi level each has its own stable charge, and electrons come and go at that level. A neutral defect is the lowest of its neutral state and its charged ones with their carriers given to the crystal, at the band's edge or self-trapped. Each charge has the lowest sites, shape and spin that were found for it, so a level may join states on unlike sites. Levels are thermodynamic. Stable charges, structures and unlabelled values are HSE06's. A level at or just beyond an edge is of a localised state, and may lie inside the real gap, above all where HSE06's is too narrow. Another functional's values are for the same charges, from its own valence band, and may lie outside its own gap. They're left out where no such state was obtained in it, or its lowest isn't counted. A state isn't counted if a carrier has over 30% of its weight spread on the far half of the atoms, so shallow, hydrogen-like levels are missing, and such a donor or acceptor shows as charged across the gap. Nor is one in which the host breaks down at an extreme charge, by joining its anions with more holes than the parts bring or by further atoms leaving their sites, though most that have a milder charge's shape do count, as do most pairs with v_O at +2. Such states weren't searched in full. A state's energy is its cell's less the perfect cell's, with its electrons exchanged at the valence band's top and no reservoir for its atoms. Its nearest atoms are in Å from its middle. An atom's moment is the spin in its share of the cell, which can be a neighbour's dangling bond's. A small v is a vacancy.", "notes_with_values_in_HSE06_unless_they_name_another_method": [], "band_gap_eV": {"HSE06": 1.14, "r2SCAN": 0.77}, "binding_energies": {"at_fixed_charge": [{"reaction": "Al_Si(-1) + Ga_Si(-1) + 2 h⁺ → Al_Si–Ga_Si(0)", "binding_eV": {"HSE06": 0.76}}, {"reaction": "Al_Si(-1) + Ga_Si(-1) + h⁺ → Al_Si–Ga_Si(-1)", "binding_eV": {"HSE06": 0.28}}, {"reaction": "Al_Si(-1) + Ga_Si(-1) → Al_Si–Ga_Si(-2)", "binding_eV": {"HSE06": -0.67, "r2SCAN": -0.64, "r2SCAN_in_the_large_cell": -0.63}}], "by_fermi_level_in_HSE06": [{"fermi_level": "the valence band's top", "reaction": "Al_Si(-1) + Ga_Si(-1) → Al_Si–Ga_Si(0) + 2 e⁻", "binding_eV": {"HSE06": 0.76}}, {"fermi_level": "mid-gap", "reaction": "Al_Si(-1) + Ga_Si(-1) → Al_Si–Ga_Si(-1) + e⁻", "binding_eV": {"HSE06": -0.29}}, {"fermi_level": "the conduction band's bottom", "reaction": "Al_Si(-1) + Ga_Si(-1) → Al_Si–Ga_Si(-2)", "binding_eV": {"HSE06": -0.67}}], "between_neutral_defects_in_HSE06": {"binding_eV": {"HSE06": 0.76}, "with_their_carriers_in_the_crystal": ["Al_Si(-1)", "Ga_Si(-1)"]}, "further_apart_in_r2SCAN": {"charge": -2, "about": "Some pairings beyond nearest neighbours, on the nearest pair's kinds of site, each relaxed once at its spin, with no search. A negative energy means that it's bound more strongly.", "pairings": [{"sites_apart_Å": 3.85, "energy_above_the_nearest_pair_eV": {"r2SCAN": -0.32}}, {"sites_apart_Å": 4.52, "energy_above_the_nearest_pair_eV": {"r2SCAN": -0.4}}, {"sites_apart_Å": 5.45, "energy_above_the_nearest_pair_eV": {"r2SCAN": -0.43}}]}}, "stable_charges_in_HSE06": [0, -1, -2], "charge_transition_levels": [{"transition": "(0/-1)", "above_valence_band_eV": {"HSE06": 0.48, "r2SCAN": 0.23, "r2SCAN_in_the_large_cell": 0.26}, "below_conduction_band_in_HSE06_eV": 0.66}, {"transition": "(-1/-2)", "above_valence_band_eV": {"HSE06": 0.95, "r2SCAN": 0.72, "r2SCAN_in_the_large_cell": 0.72}, "below_conduction_band_in_HSE06_eV": 0.19}], "parts_alone": {"Al_Si": {"stable_charges_in_HSE06": [-1], "charge_transition_levels": []}, "Ga_Si": {"stable_charges_in_HSE06": [-1], "charge_transition_levels": []}}, "states": [{"method": "HSE06, with r²SCAN's change to the finer mesh in its energy", "charge": 0, "stable_for_fermi_levels_eV": [0.0, 0.48], "net_spin_μB": 0, "structure": "One Al lies on a 4-fold site of Si, with 3 Si at 2.39 to 2.40 Å and 1 Ga at 2.98 Å. One Ga lies 0.35 Å from a 4-fold site of Si, with 3 Si at 2.36 to 2.37 Å and 1 Al at 2.98 Å. Those two atoms are 2.98 Å apart.", "energy_eV": {"HSE06": -3046.958}, "of_which_Kumagai_Oba_correction_eV": 0, "nearest_atoms": ["Al -0.86 0.86 0.86", "Ga 0.86 -0.86 -0.86", "Si 2.05 0.81 -2.05", "Si 2.04 -2.04 0.81", "Si -0.81 -2.04 -2.04", "Si -2.10 -0.78 2.10", "Si 0.79 2.09 2.09", "Si -2.09 2.09 -0.79"]}, {"method": "HSE06, with r²SCAN's change to the finer mesh in its energy", "charge": -1, "stable_for_fermi_levels_eV": [0.48, 0.95], "net_spin_μB": 1, "structure": "One Al lies on a 4-fold site of Si, with 3 Si at 2.41 Å and 1 Ga at 2.60 Å. One Ga lies on a 4-fold site of Si, with 3 Si at 2.37 Å and 1 Al at 2.60 Å. Those two atoms are 2.60 Å apart. Its largest moments, in μB, are 0.28 on Ga and 0.26 on Al.", "energy_eV": {"HSE06": -3046.477}, "of_which_Kumagai_Oba_correction_eV": 0.099, "nearest_atoms": ["Al -0.75 0.75 0.75", "Ga 0.75 -0.75 -0.75", "Si 2.04 0.77 -2.04", "Si 2.03 -2.03 0.78", "Si -0.78 -2.03 -2.03", "Si -2.10 -0.72 2.10", "Si -2.10 2.10 -0.72", "Si 0.72 2.10 2.10"]}, {"method": "HSE06, with r²SCAN's change to the finer mesh in its energy", "charge": -2, "stable_for_fermi_levels_eV": [0.95, 1.14], "net_spin_μB": 0, "structure": "One Al lies on a 4-fold site of Si, with 3 Si at 2.41 Å and 1 Ga at 2.42 Å. One Ga lies on a 4-fold site of Si, with 3 Si at 2.37 Å and 1 Al at 2.42 Å. Those two atoms are 2.42 Å apart.", "energy_eV": {"HSE06": -3045.527}, "of_which_Kumagai_Oba_correction_eV": 0.401, "nearest_atoms": ["Al -0.70 -0.70 0.70", "Ga 0.70 0.70 -0.70", "Si 2.05 -0.70 -2.06", "Si 2.06 2.06 0.70", "Si -0.70 2.05 -2.05", "Si -2.09 -2.09 -0.70", "Si -2.09 0.70 2.09", "Si 0.70 -2.09 2.09"]}], "search": {"charges_tried": [-4, -3, -2, -1, 0, 1, 2], "r2SCAN_relaxations_in_the_small_cell": 199, "r2SCAN_relaxations_in_the_main_cell": 19, "HSE06_relaxations": 7}, "host_crystal": {"lattice": "relaxed in r²SCAN", "primitive_cell_Å": ["0.0000 2.7221 -2.7221", "-2.7221 -2.7221 0.0000", "0.0000 2.7221 2.7221"], "atoms_Å": ["Si -2.0415 0.6805 -2.0416", "Si -0.6805 2.0416 2.0416"], "static_permittivity_in_r2SCAN_xx_yy_zz": [11.7, 11.7, 11.7], "supercells": {"small": {"atoms": 64, "nearest_image_Å": 10.9}, "main": {"atoms": 216, "nearest_image_Å": 16.3, "matrix": [[-3, -6, -3], [-3, 0, 3], [-3, 0, -3]], "k_point": [0.23, -0.23, -0.25]}, "large": {"atoms": 512, "nearest_image_Å": 21.8}}}, "run_times": ["search of many r²SCAN relaxations, four at a time, in the small cell, 11 runs (64 atoms): 231 to 818 s each on 16 vCPUs (AMD EPYC).", "r²SCAN relaxation, in the main cell, 23 runs: 70 to 230 s each on 8 vCPUs (AMD EPYC).", "HSE06 band edges, in the primitive cell (2 atoms): 7 s on 32 vCPUs (AMD EPYC).", "r²SCAN band edges, in the primitive cell, 2 runs (2 atoms): 6 to 14 s each on 32 vCPUs (AMD EPYC).", "HSE06 relaxation, in the main cell, 8 runs: 7 to 16 s each on one H100.", "r²SCAN single point, in the main cell on 2×2×2 k-points, 11 runs: 84 to 306 s each on 16 vCPUs (AMD EPYC, Intel Xeon).", "r²SCAN single point, in the main cell, 3 runs: 69 to 138 s each on 8 vCPUs (AMD EPYC).", "r²SCAN relaxation, in the large cell: 113 s on 32 vCPUs (AMD EPYC).", "r²SCAN relaxation, in the large cell, 3 runs: 8 to 14 s each on one H100."]}